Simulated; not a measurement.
{"guest": "Mn", "face": "Al(111)", "about": "Mn in place of Al, from the face inwards. That bears on whether it gathers at the face of a growing film of Al, or is buried in it.", "method": "Plane-wave PAW DFT in VASP 6.6.1, with its usual datasets at 450 eV. rev-vdW-DF2 made the structures, from the proposals of the learned potential PET-MAD. RPBE, BEEF-vdW and r²SCAN+rVV10 are single points on those, with all lengths scaled to each one's own lattice. The face is an ideal one, in a small cell with no other defect, and energies are electronic unless they say otherwise. The slab is Al42, 11.7 Å thick with its lowest 14 atoms held, in a cell of 0.49 nm² by 25.2 Å. Its k-mesh is 3×3 for structures and 7×7 for energies, which are extrapolated from a Gaussian smearing of 0.2 eV, and have a dipole correction. The guest's runs have spin, starting with a moment on the guest or from another method's orbitals, and rev-vdW-DF2's nonlocal term has its form for spin. Against rev-vdW-DF2's, lengths are +0.6% in RPBE, -0.4% in BEEF-vdW, -1.3% in r²SCAN+rVV10. The guest is counted from a free Mn atom, in the gas, and the atom that it replaces from solid Al.", "search": "One Al atom was replaced in each of 3 of its planes. At each site, PET-MAD relaxed 32 starts up to 1.5 Å off the site, and DFT the lowest one or two that stayed within 2.4 Å of it and left the other atoms on theirs. Any structure in which whole planes of the film had slid was set aside, even if lower, since these values are for the unfaulted film. The guest may be lower between the atoms, on top of the face, or where a neighbour has filled the site, none of which is sought here, and nor is any barrier.", "known_errors": ["Our check against measurements, mostly quoted ones, had only lone atoms in pure metals, with no halogen and only two on a lattice site. It added the interstitials' zero-point energies. For the deepest H's energy against the enthalpy of solution in the bulk, in 14 cases (H), rev-vdW-DF2 was off by a mean 0.11 eV (24% of their mean size), and by 21% in the changes between them, which met our mark. The first figure is 42% in RPBE, 52% in BEEF-vdW and 23% in r²SCAN+rVV10. For the face's state against the deepest, beside the enthalpy of segregation, in 15 cases (C, S, Si and H), rev-vdW-DF2 was off by a mean 0.29 eV (23% of their mean size), and by 56% in the changes between them, which missed our mark. The first figure is 25% in RPBE, 25% in BEEF-vdW and 30% in r²SCAN+rVV10. Those on a lattice site were off by 0.70 eV (50%) and 0.75 eV (79%), against measurements that we had marked beforehand as weak.", "In random samples, the differences between a case's states and tops moved by a mean 0.01 eV (1% of their mean size) and at most 0.10 eV, in 174 cases, with two more k-points each way in rev-vdW-DF2. Lone atoms' formation energies then moved by a mean 0.01 eV (1% of their mean size) and at most 0.14 eV, in 171 cases. The Bader charges' grid wasn't tested.", "Our DFT code, a second code with its own datasets, differed on the energies between states and tops by a mean 0.02 eV (1% of their mean size) and at most 0.14 eV, in 122 cases, and in r²SCAN+rVV10 by a mean 0.02 eV (1% of their mean size) and at most 0.15 eV, in 122 cases. It didn't repeat the formation energies.", "On lattice sites, a larger slab moved those differences in rev-vdW-DF2 by a mean 0.11 eV (13% of their mean size) and at most 0.53 eV, in 18 cases, and the formation energies by a mean 0.09 eV (5% of their mean size) and at most 0.59 eV, in 20 cases.", "Between the atoms, a larger slab moved those differences in rev-vdW-DF2 by a mean 0.08 eV (4% of their mean size) and at most 0.37 eV, in 9 cases, and the formation energies by a mean 0.05 eV (4% of their mean size) and at most 0.20 eV, in 9 cases.", "With three times the starts, on the same potential, 1 of 119 states and 1 of 15 tops were new or over 0.05 eV lower."], "sites": [{"site_under_the_outermost_atoms_Å": 0.0, "the_guest_lies": "in the site", "formation_energy_eV": {"rev-vdW-DF2": -3.88, "RPBE": -3.39, "BEEF-vdW": -3.54, "r²SCAN+rVV10": -3.74, "range": "0.49 eV, 13% of their mean size", "signs": "agree"}, "energy_over_that_at_4.7_Å_eV": {"rev-vdW-DF2": 0.39, "RPBE": 0.29, "BEEF-vdW": 0.31, "r²SCAN+rVV10": 0.24, "range": "0.15 eV, 49% of their mean size", "signs": "agree"}, "in_rev-vdW-DF2": {"move_off_the_site_Å": 0.27, "height_over_the_clean_face's_outermost_atoms_Å": -0.27, "nearest_neighbours_Å": {"Al": [2.64, 2.64, 2.64, 2.79, 2.79, 2.8, 2.81, 2.81, 2.81]}, "bader_charge_e": -0.43, "largest_move_of_a_film_atom_Å": 0.08, "change_of_the_cell's_moment_μB": 2.8, "it_and_its_neighbours_Å": "Mn 0.00 0.00 -0.27; Al 0.51 -1.54 -2.35; Al 1.07 1.21 -2.35; Al -1.59 0.33 -2.35; Al 2.63 0.90 0.01; Al -2.10 1.83 0.01; Al -0.53 -2.73 0.01; Al -2.64 -0.92 -0.01; Al 0.52 2.75 -0.01; Al 2.12 -1.82 -0.01"}}, {"site_under_the_outermost_atoms_Å": 2.4, "the_guest_lies": "in the site", "formation_energy_eV": {"rev-vdW-DF2": -4.09, "RPBE": -3.55, "BEEF-vdW": -3.69, "r²SCAN+rVV10": -3.93, "range": "0.54 eV, 14% of their mean size", "signs": "agree"}, "energy_over_that_at_4.7_Å_eV": {"rev-vdW-DF2": 0.18, "RPBE": 0.14, "BEEF-vdW": 0.15, "r²SCAN+rVV10": 0.05, "range": "0.13 eV, 100% of their mean size", "signs": "agree"}, "in_rev-vdW-DF2": {"move_off_the_site_Å": 0.05, "height_over_the_clean_face's_outermost_atoms_Å": -2.43, "nearest_neighbours_Å": {"Al": [2.76, 2.76, 2.76, 2.8, 2.8, 2.8, 2.8, 2.81, 2.81, 2.87, 2.88, 2.88]}, "bader_charge_e": -0.39, "largest_move_of_a_film_atom_Å": 0.08, "change_of_the_cell's_moment_μB": 2.8, "it_and_its_neighbours_Å": "Mn 0.00 0.00 -2.43; Al 0.50 -1.54 -4.67; Al -1.59 0.33 -4.67; Al 1.08 1.21 -4.67; Al -2.64 -0.93 -2.41; Al 2.12 -1.82 -2.41; Al 0.51 2.75 -2.41; Al 2.65 0.92 -2.37; Al -0.53 -2.76 -2.37; Al -2.13 1.84 -2.37; Al -0.51 1.51 -0.05; Al -1.06 -1.20 -0.04; Al 1.57 -0.32 -0.04"}}, {"site_under_the_outermost_atoms_Å": 4.7, "the_guest_lies": "in the site", "formation_energy_eV": {"rev-vdW-DF2": -4.28, "RPBE": -3.69, "BEEF-vdW": -3.84, "r²SCAN+rVV10": -3.98, "range": "0.59 eV, 15% of their mean size", "signs": "agree"}, "in_rev-vdW-DF2": {"move_off_the_site_Å": 0.13, "height_over_the_clean_face's_outermost_atoms_Å": -4.83, "nearest_neighbours_Å": {"Al": [2.76, 2.76, 2.76, 2.76, 2.77, 2.77, 2.8, 2.8, 2.8, 2.81, 2.81, 2.81]}, "bader_charge_e": -0.48, "largest_move_of_a_film_atom_Å": 0.21, "change_of_the_cell's_moment_μB": 2.2, "it_and_its_neighbours_Å": "Mn 0.00 0.00 -4.83; Al -0.50 1.52 -2.59; Al -1.06 -1.19 -2.59; Al 1.56 -0.33 -2.59; Al 0.51 -1.52 -7.08; Al -1.57 0.32 -7.09; Al 1.06 1.21 -7.09; Al -2.12 1.83 -4.79; Al 2.65 0.92 -4.79; Al -0.53 -2.75 -4.79; Al -2.65 -0.91 -4.81; Al 0.54 2.76 -4.81; Al 2.12 -1.84 -4.81"}}], "run_times": ["rev-vdW-DF2 single points on a crystal at several volumes in VASP (1 atoms): 364 s on 16 vCPUs (AMD EPYC).", "RPBE single points on a crystal at several volumes in VASP (1 atoms): 19 s on 16 vCPUs (AMD EPYC).", "BEEF-vdW single points on a crystal at several volumes in VASP (1 atoms): 347 s on 16 vCPUs (AMD EPYC).", "r²SCAN+rVV10 single points on a crystal at several volumes in VASP (1 atoms): 100 s on 16 vCPUs (AMD EPYC).", "a search with the learned potential PET-MAD, 4 runs (42 atoms): 38 to 51 s each on 16 vCPUs (AMD EPYC, Intel Xeon).", "rev-vdW-DF2 relaxation of a slab in VASP, with the learned potential PET-MAD choosing the steps, 5 runs (42 atoms): 306 to 726 s each on 16 vCPUs (AMD EPYC).", "rev-vdW-DF2 single point on a slab in VASP, with Bader's charges by critic2, 4 runs (42 atoms): 492 to 760 s each on 16 vCPUs (AMD EPYC, Intel Xeon).", "RPBE, BEEF-vdW and r²SCAN+rVV10 single points on a slab in VASP, 4 runs (42 atoms): 1,180 to 3,584 s each on 16 vCPUs (AMD EPYC).", "rev-vdW-DF2 test for spin in VASP (42 atoms): 405 s on 16 vCPUs (AMD EPYC).", "rev-vdW-DF2 relaxation of a molecule, and its single points in four functionals, in VASP, 2 runs (1 to 2 atoms): 132 to 882 s each on 16 vCPUs (AMD EPYC)."]}